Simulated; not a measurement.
{"formula": "TiNbC", "space_group": "P3m1", "property": "surface energy and work function", "of": {"face": "(0 0 0 1)", "terminations": ["Ti, with C at 1.17 Å beneath it as cut", "Nb, with C at 1.27 Å beneath it as cut"]}, "method": {"name": "r²SCAN on a slab", "program": "dft", "known_error": "In our r²SCAN tests on four faces of Fe and Ni, work functions were 0.25 to 1.0 eV too low, and Fe's mean surface energy matched measurement; other magnets' are untested."}, "notes": ["The slab was started in the crystal's magnetic order, and no other was tried at the face.", "The surface stress is rough: in our test on one face of a metal, it went from 0.8 to 1.9 N/m with the mesh and the thickness.", "The cut breaks 36.4 Ti–Nb (3.08 Å) bonds per nm², for the two new faces together.", "The slab's two sides differ, so its energy and stress are their means, and any pair of numbers is in the order of the terminations.", "The slab is bare and stoichiometric. A learned potential (PET-OMat) chose its cut and starting positions, from which r²SCAN relaxed it, with its middle held. A reconstruction may have been missed, and no other thickness was tried."], "caution": "The crystal's structure or ground state is in some doubt; see the notes after the results.", "values": {"mean_surface_energy_J_per_m2": 2.07, "work_function_eV": [3.79, 4.59], "mean_tensile_surface_stress_averaged_over_directions_N_per_m": 0.8, "outer_atoms_move_out_from_slab_middle_A": [{"Ti": -0.04}, {"Nb": -0.04}]}, "structure": {"cell": {"a": 3.086, "c": 4.945}, "sites": [["Ti", "1a", 0, 0, 0], ["Nb", "1b", "1/3", "2/3", 0.4928], ["C", "1c", "2/3", "1/3", 0.2359]], "relaxed_in": "r²SCAN", "starting_structure": "a calculated one from the Alexandria database", "slab": {"atoms": 9, "thickness_A": 14.8, "surface_cell": {"a": 3.09, "b": 3.09, "gamma": 120.0}}}, "ground_state": {"method": "r²SCAN", "program": "dft", "energy_above_hull_meV_per_atom": 69, "magnetic_order": "ferromagnetic", "kind_of_order_is_decided_in_this_method": false}, "notes_on_the_results": {"notes": ["The remaining notes are on the crystal's structure and ground state.", "The magnetic order is undecided, since a rougher run with opposed spins, which are slight within the atomic spheres, ended near or below parallel spins and wasn't followed up. DFT often gives a metal weak moments that the real one lacks, so this one's may not be real."]}, "run_times": {"this_property": ["The learned potential PET-OMat, first guess at the structure, which DFT may not use (3 atoms): 10 s on 4 vCPUs (Intel Xeon).", "The learned potential PET-OMat, screening and relaxations of candidate slabs, 3 runs (at most 96 atoms): from 29 s (1 face) to 74 s (12 faces) on 16 vCPUs (AMD EPYC), summing to 2.3 min.", "r²SCAN relaxation in a fixed cell, 2 runs (spin-polarised, cell with vacuum): 28 s (9 atoms, 144 k-points, 4 steps) and 5.9 min (15 atoms, 84 k-points, 6 steps) on 4 vCPUs (AMD EPYC).", "r²SCAN single point, 3 runs (spin-polarised): from 46 s (3 atoms, 4,536 k-points) to 2.3 min (3 atoms, 5,040 k-points) on 4 vCPUs, summing to 4.0 min.", "r²SCAN single point (15 atoms, 180 k-points, spin-polarised, cell with vacuum): 4.7 min on 16 vCPUs (Intel Xeon Platinum 8259CL).", "r²SCAN relaxation in a fixed cell (12 atoms, 96 k-points, spin-polarised, cell with vacuum, 5 steps): 41 s on 16 vCPUs (AMD EPYC).", "r²SCAN single point (12 atoms, 198 k-points, spin-polarised, cell with vacuum): 50 s on 16 vCPUs (AMD EPYC).", "r²SCAN single point (3 atoms, 4,950 k-points, spin-polarised): 2.4 min on 4 vCPUs (AMD EPYC).", "Together these used 3.1 vCPU-hours.", "These runs were for 3 cuts of its faces together."]}}